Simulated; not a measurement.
{"step": "SiI2CH3* → SiICH3* + I*", "face": "C49-TiSi₂(021)", "about": "Part of a network of reactions for the thermal atomic layer deposition of TiSi2 on itself. The slab was cut from the crystal at rev-vdW-DF2's lattice (a = 3.537, b = 13.585, c = 3.572 Å), and is 8.6 Å thick, with its lowest 56% of atoms held and Si outermost. In rev-vdW-DF2 it had the lowest surface energy, by only 0.1%, of 34 endings of 9 low-index faces that aren't polar, each in its smallest cell, at chemical potentials midway between those of the film's equilibria with its two neighbouring solids. In rev-vdW-DF2's tests of this slab with Cl, CO and an adatom, a finer k-mesh than the energies' moved an energy of adsorption by up to 0.010 eV (0.7%), a wider cell (where the site was the same) by 0.01 eV (0.8%), and more held layers by 0.04 eV (3.3%), where the percentages are of those energies' mean size. By rev-vdW-DF2's static energies this ending would take up more Si even at the film's Si-poor limit, so a lone fragment here binds to a face that would probably be partly covered. The solid TiSi2 of a cycle's reactions is the usual form, against which this one's static energy is -0.015 eV an atom in rev-vdW-DF2. The film is taken to be this form of the crystal, though it may grow in another, or be amorphous.", "method": "Plane-wave PAW DFT in our DFT code. rev-vdW-DF2 made the structures and vibrations, from starts that learned potentials proposed, and r²SCAN+rVV10, optB88-vdW and RPBE are single points on those structures. optB88-vdW is close kin to rev-vdW-DF2, so their agreement shows little, and RPBE has no dispersion, so it binds large fragments too weakly. A star marks what is adsorbed. Each fragment is alone in its cell on a clean face, where a film that grows is crowded and rough. Energies are electronic, with no zero-point energy unless they say so. The slab is Ti30Si60, with its lowest 50 atoms held, in a cell of 1.36 nm² by 25 Å, with a dipole correction. Its k-mesh is 2×2 shifted for structures and 3×3 for energies, which are extrapolated from a Gaussian smearing of 0.2 eV. Each energy had a search for lower electronic states. rev-vdW-DF2's also tested for a magnet, and the other methods have spin only where it found one. Wavenumbers are with the slab held still, so by the reduced mass the stretch of a bond to one of its atoms is too low, by up to about half where that atom is much the lighter. Reactants and products are each at their lowest found, and apart, from runs that aren't among those timed here. Atoms count as bonded within 1.22 times the sum of their covalent radii plus 0.1 Å, and hollows of different stacking aren't told apart.", "search": "The learned potential PET-MAD began 18 scans and 40 guesses with the bonds half made, and refined the lowest, which it also tried at 24 other places. Another learned potential climbed from 32 copies of the lowest tops. DFT tried 4 of the lowest paths, and a lower one may exist. Moves between sites and conformers are taken to be faster than the step. One calculator jumped between all these structures, which is the likely cause of any warning on its trajectory's energy.", "known_errors": ["Against 15 barriers of small molecules on Ru, Rh, Ir and NiAl, derived from measurements (three are those of functionals that match molecular beams, one of them RPBE), the mean absolute error was 0.41 eV (46% of the mean size) in rev-vdW-DF2, 0.50 (55%) in r²SCAN+rVV10, 0.35 (39%) in optB88-vdW and 0.16 (18%) in RPBE. On average rev-vdW-DF2 put the 7 from the gas 0.56 eV (77%) too low, the 5 splittings on the surface 0.29 eV (31%) too low and the 3 recombinations 0.28 eV (22%) too high. In rev-vdW-DF2, 29 differences between them of over 0.2 eV (0.87 on average) were 58% off, and 86% had the right sign. So rev-vdW-DF2 missed our pass mark (0.2 eV and 25%, with differences under 50% off and 85% right in sign). RPBE met it. Trends between faces are barely tested. No measured case had a halogen, a precursor or a large ligand, or was on Mo or a silicide.", "A random 162 steps were searched again on PET-MAD alone, about three times as hard and from another seed. In rev-vdW-DF2 its top was over 0.1 eV lower (about 14% of a typical barrier) in 24, and that much higher in 11. Only 10 of the lower ones were converged saddles that lead to the products, and those were at most 0.5 eV lower.", "As a test of the program alone, VASP made r²SCAN+rVV10 single points on the same structures for 1099 steps of smaller fragments without spin. Its barriers differed from our DFT code's by a mean 0.004 eV (0.6% of their mean size), and by at most 0.03."], "outcome": "The top is a saddle that was converged on DFT's forces, with a negative curvature along its mode. DFT relaxations from its two sides gave the structures before and after it. Those could stop at 0.05 eV/Å, so either may be a shelf and no true minimum.", "top_above_the_reactants_eV": {"rev-vdW-DF2": 0.22, "r²SCAN+rVV10": 0.27, "optB88-vdW": 0.26, "RPBE": 0.54, "range": "0.32 eV, 99% of their mean size (0.05 eV without RPBE)"}, "reaction_energy_eV": {"rev-vdW-DF2": -0.78, "r²SCAN+rVV10": -0.87, "optB88-vdW": -0.67, "RPBE": -0.63, "range": "0.24 eV, 33% of their mean size (0.20 eV without RPBE)", "signs": "agree"}, "rates": {"about": "By transition-state theory, at kT/h over the highest in free energy of the top and the two sides, with no tunnelling, diffusion or count of equivalent paths. Where two fragments meet, a constant is per site, and is to be multiplied by both coverages. The adsorbate's atoms vibrate harmonically on a rigid slab, with imaginary modes and those under 50 cm⁻¹ raised to that, which understates the entropy of what is loosely bound.", "°C": [200, 300, 400], "forward": {"rev-vdW-DF2_zero_point_change_to_the_top_eV": -0.02, "rev-vdW-DF2_prefactor_over_the_top_at_300_°C_per_s": "4.9e+12", "log10_rate_constant_per_s": {"rev-vdW-DF2": [10.5, 10.9, 11.2], "r²SCAN+rVV10": [10.0, 10.5, 10.8], "optB88-vdW": [10.1, 10.6, 10.9], "RPBE": [7.1, 8.1, 8.8], "range": [3.4, 2.8, 2.4], "range_without_RPBE": [0.5, 0.4, 0.4]}}, "backward": {"rev-vdW-DF2_zero_point_change_to_the_top_eV": -0.01, "rev-vdW-DF2_prefactor_over_the_top_at_300_°C_per_s": "4.5e+12", "log10_rate_constant_per_s": {"rev-vdW-DF2": [2.1, 3.9, 5.2], "r²SCAN+rVV10": [0.6, 2.7, 4.2], "optB88-vdW": [2.9, 4.6, 5.8], "RPBE": [0.3, 2.5, 4.0], "range": [2.6, 2.1, 1.8], "range_without_RPBE": [2.3, 1.9, 1.6]}}}, "in_rev-vdW-DF2": {"apart": {"SiI2CH3*": "Si to 1 Si", "SiICH3*": "Si to 2 Si", "I*": "I to 1 Si and 1 Ti"}, "along_the_path": {"before": {"eV_against_the_top_on_the_structures_mesh": -0.18, "parting_Si5–I7_Å": 2.64, "bonded": "Si to 1 Si; I to 1 Si and 2 Ti"}, "top": {"eV_against_the_top_on_the_structures_mesh": 0.0, "parting_Si5–I7_Å": 3.22, "bonded": "Si to 1 Si; I to 1 Si and 2 Ti"}, "after": {"eV_against_the_top_on_the_structures_mesh": -0.95, "parting_Si5–I7_Å": 4.36, "bonded": "Si to 2 Si; I to 1 Si and 2 Ti"}}, "at_the_top": {"bonds_to_the_slab_Å": {"Si5–Si(s)": [2.26], "I7–Ti(s)": [2.93, 2.95], "I7–Si(s)": [2.95]}, "own_bonds_Å": {"C1–H2": 1.1, "C1–H3": 1.1, "C1–H4": 1.1, "C1–Si5": 1.88, "Si5–I6": 2.47}, "bader_charge_e": -0.57, "bader_charges_e": {"C1": -0.74, "H2": 0.05, "H3": 0.05, "H4": 0.04, "Si5": 0.95, "I6": -0.47, "I7": -0.45}, "work_function_eV": {"clean": 4.95, "with_it": 4.47}, "d_band_centre_of_the_bonded_atoms_when_clean_eV": 1.01, "largest_move_of_a_slab_atom_Å": 1.19, "wavenumbers_cm-1": "109i 19 27 55 61 76 88 114 142 165 230 366 685 735 780 1213 1379 1382 2941 3023 3042", "structure_Å": "C1 0.00 0.00 2.75; H2 0.14 0.90 2.14; H3 -1.00 0.02 3.21; H4 0.76 -0.04 3.54; Si5 0.14 -1.54 1.68; I6 -0.02 -3.49 3.19; I7 3.31 -1.12 1.33; Si(s) 0.19 -2.08 -0.51; Ti(s) 4.62 -2.38 -1.00; Ti(s) 1.98 -0.04 -1.05; Si(s) 5.16 0.95 0.31"}}, "notes_on_the_results": {"doubts": ["The top moves an atom of the slab by 1.19 Å, so it doesn't simply lie on the face as that was cut."]}, "run_times": ["a search for a fragment's poses with the learned potential PET-MAD (97 atoms): 472 s on 16 vCPUs (Intel Xeon).", "a search for a step's saddles with the learned potential PET-MAD (97 atoms): 659 s on 16 vCPUs (Intel Xeon).", "rev-vdW-DF2 search for a saddle and its ends in our DFT code, with the learned potential PET-MAD choosing the steps, 2 runs (97 atoms): 333 to 2,016 s each on 16 vCPUs (AMD EPYC, Intel Xeon).", "rev-vdW-DF2 relaxation of a slab in our DFT code (90 atoms): 52 s on 16 vCPUs (Intel Xeon).", "rev-vdW-DF2 single point on a slab in our DFT code, with a search for lower electronic states, 3 runs (90 to 97 atoms): 31 to 423 s each on 16 vCPUs (AMD EPYC, Intel Xeon).", "r²SCAN+rVV10 single point on a slab in our DFT code, with a search for lower electronic states, 2 runs (90 to 97 atoms): 119 to 253 s each on 16 vCPUs (AMD EPYC, Intel Xeon).", "optB88-vdW single point on a slab in our DFT code, with a search for lower electronic states, 2 runs (90 to 97 atoms): 33 to 102 s each on 16 vCPUs (AMD EPYC, Intel Xeon).", "RPBE single point on a slab in our DFT code, with a search for lower electronic states, 2 runs (90 to 97 atoms): 44 to 67 s each on 16 vCPUs (AMD EPYC).", "searches for saddles and their ends with a learned potential, and not DFT (97 atoms): 23 s on one shared H100.", "rev-vdW-DF2 force constants of an adsorbate by finite differences in our DFT code, 2 runs (97 atoms): 232 to 761 s each on 16 vCPUs (AMD EPYC, Intel Xeon)."]}